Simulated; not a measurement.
{"step": "Al(CH3)Cl2* → AlCl2* + CH3*", "face": "RuAl(100)", "about": "Part of a network of reactions for the thermal atomic layer deposition of RuAl on itself. The slab was cut from the crystal at rev-vdW-DF2's lattice (a = 2.993 Å), and is 8.8 Å thick, with its lowest 57% of atoms held and Al outermost. In rev-vdW-DF2 it had the lowest surface energy of 8 endings of 5 low-index faces that aren't polar, each in its smallest cell, at chemical potentials midway between those of the film's equilibria with its two neighbouring solids. In rev-vdW-DF2's tests of this slab with Cl, CO and an adatom, a finer k-mesh than the energies' moved an energy of adsorption by up to 0.02 eV (0.9%), a wider cell (where the site was the same) by 0.02 eV (0.9%), and more held layers by 0.02 eV (1.2%), where the percentages are of those energies' mean size.", "method": "Plane-wave PAW DFT in our DFT code. rev-vdW-DF2 made the structures and vibrations, from starts that learned potentials proposed, and r²SCAN+rVV10, optB88-vdW and RPBE are single points on those structures. optB88-vdW is close kin to rev-vdW-DF2, so their agreement shows little, and RPBE has no dispersion, so it binds large fragments too weakly. A star marks what is adsorbed. Each fragment is alone in its cell on a clean face, where a film that grows is crowded and rough. Energies are electronic, with no zero-point energy unless they say so. The slab is Al48Ru36, with its lowest 48 atoms held, in a cell of 1.07 nm² by 27.5 Å, with a dipole correction. Its k-mesh is 2×2 shifted for structures and 3×3 for energies, which are extrapolated from a Gaussian smearing of 0.2 eV. Each energy had a search for lower electronic states. rev-vdW-DF2's also tested for a magnet, and the other methods have spin only where it found one. Wavenumbers are with the slab held still, so by the reduced mass the stretch of a bond to one of its atoms is too low, by up to about half where that atom is much the lighter. Reactants and products are each at their lowest found, and apart, from runs that aren't among those timed here. Free molecules and solids were relaxed in rev-vdW-DF2 too, in cells and meshes of their own, and each method has one cutoff for them and the slab. Atoms count as bonded within 1.22 times the sum of their covalent radii plus 0.1 Å, and hollows of different stacking aren't told apart.", "search": "The learned potential PET-MAD began 18 scans and 40 guesses with the bonds half made, and refined the lowest, which it also tried at 24 other places. Another learned potential climbed from 32 copies of the lowest tops. DFT tried 4 of the lowest paths, and a lower one may exist. Moves between sites and conformers are taken to be faster than the step. One calculator jumped between all these structures, which is the likely cause of any warning on its trajectory's energy.", "known_errors": ["Against 15 barriers of small molecules on Ru, Rh, Ir and NiAl, derived from measurements (three are those of functionals that match molecular beams, one of them RPBE), the mean absolute error was 0.41 eV (46% of the mean size) in rev-vdW-DF2, 0.50 (55%) in r²SCAN+rVV10, 0.35 (39%) in optB88-vdW and 0.16 (18%) in RPBE. On average rev-vdW-DF2 put the 7 from the gas 0.56 eV (77%) too low, the 5 splittings on the surface 0.29 eV (31%) too low and the 3 recombinations 0.28 eV (22%) too high. In rev-vdW-DF2, 29 differences between them of over 0.2 eV (0.87 on average) were 58% off, and 86% had the right sign. So rev-vdW-DF2 missed our pass mark (0.2 eV and 25%, with differences under 50% off and 85% right in sign). RPBE met it. Trends between faces are barely tested. No measured case had a halogen, a precursor or a large ligand, or was on Mo or a silicide.", "In all 26 whole reactions that were checked against tabulated enthalpies (of metal halides, carbonyls and RuO₄), all four methods put the way from the gaseous precursor to the film too far uphill, by a mean 1.6 to 1.9 eV a molecule (47% to 57% of the mean size). Their spread doesn't show this error, and how it's shared among the steps is unknown.", "A random 162 steps were searched again on PET-MAD alone, about three times as hard and from another seed. In rev-vdW-DF2 its top was over 0.1 eV lower (about 14% of a typical barrier) in 24, and that much higher in 11. Only 10 of the lower ones were converged saddles that lead to the products, and those were at most 0.5 eV lower.", "As a test of the program alone, VASP made r²SCAN+rVV10 single points on the same structures for 1099 steps of smaller fragments without spin. Its barriers differed from our DFT code's by a mean 0.004 eV (0.6% of their mean size), and by at most 0.03."], "outcome": "The top is a saddle that was converged on DFT's forces, with a negative curvature along its mode. DFT relaxations from its two sides gave the structures before and after it. Those could stop at 0.05 eV/Å, so either may be a shelf and no true minimum.", "top_above_the_reactants_eV": {"rev-vdW-DF2": 1.03, "r²SCAN+rVV10": 1.33, "optB88-vdW": 0.99, "RPBE": 0.88, "range": "0.45 eV, 43% of their mean size (0.34 eV without RPBE)"}, "top_above_the_free_molecule_eV": {"rev-vdW-DF2": -1.17, "r²SCAN+rVV10": -0.99, "optB88-vdW": -1.26, "RPBE": -0.47, "range": "0.79 eV, 81% of their mean size (0.27 eV without RPBE)", "signs": "agree"}, "reaction_energy_eV": {"rev-vdW-DF2": 0.73, "r²SCAN+rVV10": 0.89, "optB88-vdW": 0.71, "RPBE": 0.6, "range": "0.29 eV, 40% of their mean size (0.18 eV without RPBE)", "signs": "agree"}, "rates": {"about": "By transition-state theory, at kT/h over the highest in free energy of the top and the two sides, with no tunnelling, diffusion or count of equivalent paths. Where two fragments meet, a constant is per site, and is to be multiplied by both coverages. The adsorbate's atoms vibrate harmonically on a rigid slab, with imaginary modes and those under 50 cm⁻¹ raised to that, which understates the entropy of what is loosely bound.", "°C": [200, 300, 400], "forward": {"rev-vdW-DF2_zero_point_change_to_the_top_eV": -0.04, "rev-vdW-DF2_prefactor_over_the_top_at_300_°C_per_s": "7.8e+12", "log10_rate_constant_per_s": {"rev-vdW-DF2": [2.3, 4.2, 5.5], "r²SCAN+rVV10": [-0.8, 1.6, 3.3], "optB88-vdW": [2.7, 4.5, 5.8], "RPBE": [3.9, 5.5, 6.6], "range": [4.7, 3.9, 3.3], "range_without_RPBE": [3.5, 2.9, 2.5]}}, "backward": {"rev-vdW-DF2_zero_point_change_to_the_top_eV": -0.02, "rev-vdW-DF2_prefactor_over_the_top_at_300_°C_per_s": "7.3e+11", "log10_rate_constant_per_s": {"rev-vdW-DF2": [8.9, 9.5, 9.8], "r²SCAN+rVV10": [7.4, 8.2, 8.7], "optB88-vdW": [9.1, 9.6, 9.9], "RPBE": [9.1, 9.6, 9.9], "range": [1.7, 1.4, 1.2], "range_without_RPBE": [1.7, 1.4, 1.2]}}, "from_the_gas": {"about": "Of an ideal gas that is trapped at every collision, and then either leaves or takes this step, on 15 sites a nm².", "collisions_per_site_and_s_at_10_Pa": [7600.0, 6900.0, 6400.0], "log10_chance_per_collision": {"rev-vdW-DF2": [0.0, 0.0, 0.0], "r²SCAN+rVV10": [0.0, 0.0, 0.0], "optB88-vdW": [0.0, 0.0, 0.0], "RPBE": [-0.4, -1.0, -1.5], "range": [0.4, 1.0, 1.5], "range_without_RPBE": [0.0, 0.0, 0.0]}}}, "in_rev-vdW-DF2": {"apart": {"Al(CH3)Cl2*": "Al to 4 Al and 1 Ru; Cl to 1 Al (×2)", "AlCl2*": "Al to 4 Al and 1 Ru; Cl to 1 Al", "CH3*": "C to 1 Al"}, "along_the_path": {"before": {"eV_against_the_top_on_the_structures_mesh": -0.03, "parting_Al1–C2_Å": 2.17, "bonded": "Al to 2 Al; C to 1 Al; Cl to 1 Al"}, "top": {"eV_against_the_top_on_the_structures_mesh": 0.0, "parting_Al1–C2_Å": 2.53, "bonded": "Al to 1 Al; C to 1 Al; Cl to 1 Al"}, "after": {"eV_against_the_top_on_the_structures_mesh": -0.04, "parting_Al1–C2_Å": 3.16, "bonded": "Al to 1 Al; C to 1 Al; Cl to 1 Al"}}, "at_the_top": {"bonds_to_the_slab_Å": {"Al1–Al(s)": [2.53], "C2–Al(s)": [2.08], "Cl6–Al(s)": [2.42]}, "own_bonds_Å": {"Al1–C2": 2.53, "C2–H3": 1.11, "C2–H4": 1.1, "C2–H5": 1.11, "Al1–Cl6": 2.37, "Al1–Cl7": 2.14}, "bader_charge_e": -1.53, "bader_charges_e": {"Al1": 0.99, "C2": -0.79, "H3": 0.01, "H4": 0.01, "H5": -0.04, "Cl6": -0.89, "Cl7": -0.82}, "work_function_eV": {"clean": 3.36, "with_it": 4.53}, "largest_move_of_a_slab_atom_Å": 0.31, "wavenumbers_cm-1": "55i 48 61 80 105 125 174 180 190 227 293 379 463 506 596 1193 1378 1411 2837 2878 2970", "structure_Å": "Al1 0.00 0.00 2.56; C2 1.07 2.28 2.37; H3 1.78 3.13 2.42; H4 0.19 2.62 2.95; H5 1.61 1.53 2.99; Cl6 1.83 -1.51 2.54; Cl7 -0.50 0.13 4.64; Al(s) -0.78 -0.19 0.16; Al(s) 0.91 2.21 0.30; Al(s) 1.75 -1.81 0.14"}}, "notes": ["No barrier was sought between the gas and its adsorbed state."], "run_times": ["a search for a fragment's poses with the learned potential PET-MAD (91 atoms): 495 s on 16 vCPUs (AMD EPYC).", "a search for a step's saddles with the learned potential PET-MAD (91 atoms): 1,975 s on 16 vCPUs (AMD EPYC).", "rev-vdW-DF2 search for a saddle and its ends in our DFT code, with the learned potential PET-MAD choosing the steps, 2 runs (91 atoms): 293 to 1,613 s each on 16 vCPUs (AMD EPYC).", "rev-vdW-DF2 relaxation of a slab in our DFT code (84 atoms): 28 s on 16 vCPUs (AMD EPYC).", "rev-vdW-DF2 single point on a slab in our DFT code, with a search for lower electronic states, 3 runs (84 to 91 atoms): 16 to 272 s each on 16 vCPUs (AMD EPYC).", "r²SCAN+rVV10 single point on a slab in our DFT code, with a search for lower electronic states, 2 runs (84 to 91 atoms): 105 to 233 s each on 16 vCPUs (AMD EPYC).", "optB88-vdW single point on a slab in our DFT code, with a search for lower electronic states, 2 runs (84 to 91 atoms): 30 to 79 s each on 16 vCPUs (AMD EPYC).", "RPBE single point on a slab in our DFT code, with a search for lower electronic states, 2 runs (84 to 91 atoms): 25 to 55 s each on 16 vCPUs (AMD EPYC).", "searches for saddles and their ends with a learned potential, and not DFT (91 atoms): 19 s on one shared H100.", "rev-vdW-DF2 force constants of an adsorbate by finite differences in our DFT code, 2 runs (91 atoms): 327 to 398 s each on 16 vCPUs (AMD EPYC)."]}